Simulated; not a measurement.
{"formula": "RbCuVTe3", "space_group": "P2_1/m", "property": "magnetic ground state among collinear orders", "method": {"name": "r²SCAN+rVV10", "program": "dft", "known_error": "On insulators without a U in our tests, it told rightly whether a magnet has a net moment or is an antiferromagnet in 124 of 135, missed measured ordered moments by 0.4 μB on average, and gave an order to 9 of 22 that really have none. Its competing phases and elements may have used any of our builds. Put on one zero, their energies agreed within 0.13 meV per atom in nine of ten, but about one magnetic run in fifty ended in another state."}, "notes": ["The moments are spins alone, and a site's is that within a sphere whose radius is about 0.4 of its atom's shortest bond.", "A label such as Te1 counts that element's sites, in the structure's order.", "The values with spin–orbit coupling rest on a further run, with no atom moved and the spins started along c. All the others leave it out."], "caution": "Some of these results are doubtful; see the notes after them.", "structure": {"cell": {"a": 9.45, "b": 3.973, "c": 10.46, "beta": 117.58}, "sites": [["Rb", "2e", 0.018, 0.25, 0.2585], ["Cu", "2e", 0.5183, 0.25, 0.5982], ["V", "2e", 0.4691, 0.25, 0.1642], ["Te", "2e", 0.3375, 0.25, 0.8647], ["Te", "2e", 0.6766, 0.25, 0.4477], ["Te", "2e", 0.7403, 0.25, 0.8563]], "relaxed_in": "r²SCAN+rVV10", "starting_structure": "a calculated one from the Alexandria database"}, "values": {"magnetic_order": "antiferromagnetic", "kind_of_order_is_decided_in_this_method": true, "net_moment_μB_per_formula_unit": 0.0, "site_moments_μB": {"Cu": [0.05, -0.05, 0.0], "V": [1.86, -1.86, 1.82, -1.82], "Te1": [0.09, -0.09, 0.04, -0.04], "Te2": [0.07, -0.07], "Te3": [0.07, -0.07, 0.0]}, "with_spin_orbit": {"sizes_of_spin_moments_μB": {"V": 1.86}}, "without_it_on_the_same_k_points": {"sizes_of_spin_moments_μB": {"V": 1.84}}, "list_of_orders": [{"order": "parallel spins", "energy_meV_per_magnetic_atom": 0}, {"order": "spins opposed in none of the V–V pairs at 3.97 Å, none at 4.18 Å, none at 7.19 Å and all at 8.14 Å", "energy_meV_per_magnetic_atom": 1.8}, {"order": "spins opposed in none of the V–V pairs at 3.97 Å, none at 4.18 Å, all at 7.19 Å and none at 8.14 Å", "energy_meV_per_magnetic_atom": 3.3}, {"order": "the ground state's order (spins opposed in half of the V–V pairs at 3.97 Å, 1/4 at 4.18 Å, 3/4 at 7.19 Å and 1/4 at 8.14 Å)", "energy_meV_per_magnetic_atom": 3.3}, {"order": "spins opposed in all of the V–V pairs at 3.97 Å, half at 4.18 Å, half at 7.19 Å and half at 8.14 Å", "energy_meV_per_magnetic_atom": 56}]}, "ground_state": {"method": "r²SCAN+rVV10", "program": "dft", "energy_above_hull_meV_per_atom": 16}, "notes_on_the_results": {"notes": ["By their coarse meshes of k-points, the list's energies can be several meV off.", "Spins are opposed in half of the V–V pairs at 3.97 Å and in 1/4 at 4.24 Å. The spins form (012) layers 3.0 Å apart, two up and two down.", "This is the lowest state found from 11 collinear starts. The list's distances and energies, per V, are from rougher runs with fewer k-points, on the structure relaxed from parallel spins. With the two compared states relaxed and with the full k-points, this state lies 11.4 meV per V below parallel spins. The list leaves out further states, from +4.5 up.", "By our own fit to the orders' energies, the couplings compete. So a non-collinear order, which this search leaves out, is likely to be lower on the undistorted crystal, although this order's distortion can make up for that.", "In its magnetic order, a distortion strains the crystal by up to 0.3% and shifts atoms by up to 0.05 Å, which is averaged out in the structure that is given. Before that averaging, half of V has 6 Te at 2.71 to 2.80 Å and half has 6 Te at 2.68 to 2.82 Å.", "The ground state's band edges weren't searched for again with spin–orbit coupling, so its gap with that may be too wide.", "Calculated moments can open a gap as narrow as this crystal's in one that is really a metal, as r²SCAN's do in TaSe₂, though a real gap may also be wider."]}}